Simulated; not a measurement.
{"formula": "Cs3HSe2O8", "space_group": "C2/m", "property": "point defect", "of": {"defect": "O vacancy", "site": ["O", "8j", 0.0165, 0.2875, 0.3112]}, "method": {"name": "r²SCAN supercell at one k-point, searched from several starting structures in PBEsol, corrected for its size, and set against HSE06's band edges", "program": "VASP 6.6.1, with our DFT code for the band edges and the permittivity, and pydefect 0.10.1 for the correction", "known_error": "Seven anion vacancies' levels were 0.6 eV from measured ones on average; formation energies were 0.5 eV off for Schottky and Frenkel pairs, nearly all in halides, and a like calculation of neutral oxygen vacancies was 0.8 eV off."}, "notes": ["Only the nearest neighbours are listed, so longer bonds may be left out.", "The remaining notes are on the crystal's structure and ground state.", "The gap in r²SCAN is typically 20 to 30% too narrow, by our tests."], "caution": "Some of these results are doubtful; see the notes after them.", "structure": {"cell": {"a": 10.932, "b": 6.382, "c": 8.458, "beta": 112.09}, "sites": [["Cs", "2a", 0, 0, 0], ["Cs", "4i", 0.1973, 0, 0.609], ["H", "2b", 0, 0.5, 0], ["Se", "4i", 0.4301, 0, 0.2358], ["O", "4i", 0.2893, 0, 0.2608], ["O", "4i", 0.3961, 0, 0.0214], ["O", "8j", 0.0165, 0.2875, 0.3112]], "relaxed_in": "r²SCAN", "starting_structure": "a calculated one from the Materials Project"}, "values": {"stable_charges": null, "transition_levels": null, "formation_energy_with_fermi_level_at_valence_band_top_eV": null, "formation_energy_with_fermi_level_in_mid_gap_eV": null}, "ground_state": {"method": "r²SCAN", "program": "our DFT code", "energy_above_hull_meV_per_atom": 0, "magnetic_order": "none"}, "notes_on_the_results": {"notes": ["By its imaginary polar vibration the perfect crystal would distort at 0 K, and these numbers are for the undistorted form.", "Charges from +2 to 0 were calculated, in a supercell of 56 atoms whose images lie 10.6 Å apart. There, at one mean-value k-point, away from Γ, VASP relaxed eight defect structures with PBEsol, and then, with r²SCAN, the best at each charge that the defect held. A relaxation stops, often at its first step in the second functional, once it is predicted to gain under 4 meV more in the first or 8 meV in the second, and that gain is counted. One that runs out of steps may have up to 50 meV left. The size correction (after Kumagai and Oba) uses a static permittivity taken as 6 to over 200 by axis. In our DFT code's perturbation theory with r²SCAN a polar vibration is imaginary, at 618i cm⁻¹, so the crystal has no static permittivity of its own, and that vibration is taken as real and very soft. Of two sites it is on the one that is lowest at a charge of +2, by 1.72 eV in PBEsol. Its other charges were started only there, and on another site its levels may differ.", "In our DFT code's perturbation theory with r²SCAN a polar vibration at Γ is imaginary, at 618i cm⁻¹, so the crystal would distort, unless zero-point motion or heat holds it. The numbers below are for its undistorted form, and may include some of that distortion's gain. Any correction for the cell's size uses a stand-in for its permittivity. So they are printed only as calculated, and, whatever is said below, none counts as a value.", "The band edges are HSE06's, by our DFT code, 6.1 eV apart. Aligned by the mean electrostatic potential, HSE06's valence-band top lies 0.86 eV below r²SCAN's, and its conduction-band bottom 0.41 eV above r²SCAN's, whose gap is 4.80 eV with the supercell's settings. Unless it is said below, a deep level stays put while those edges move, so its depth changes by that edge's shift.", "As the Fermi level rises through the gap, the defect's charge goes from +2 to 0. (+2/0) lies 1.92 eV above the valence-band top and 4.15 eV below the conduction-band bottom. It takes more than one electron at once (negative U), and there the charge +1 lies 0.30 eV higher. No negative state was found to be stable in the gap.", "At a charge of +2, one O atom nearby moves 1.7 Å, to lie between two empty sites, and then has 1 Se at 1.63 Å and 1 H at 1.96 Å, while 2 other O atoms move 1.4 to 1.6 Å towards the site. At a charge of 0, its nearest Se (at first 1.64 Å away) moves about 0.1 Å inwards.", "Formation energy: 0.36 eV with the Fermi level in mid-gap (−3.48 eV at the valence-band top and 0.36 eV at the conduction-band bottom), with a chemical potential, counted from the element at 0 K, of −0.63 eV for O, in equilibrium with solid Cs₂SeO₄ from the Materials Project and solid Cs(H₂SeO₃)(HSeO₃) from the Materials Project. By these energies the crystal can't form from H₂ and O₂ at 1000 K and 1 bar (−0.71 eV for H and −1.10 eV for O), so the growth that needs the least of those gases is taken, whether or not it is the best. Where the energy is below zero, the defect would form until it had moved the Fermi level.", "At a charge of +2 the defect can capture an electron from the conduction-band bottom, which frees 3.85 eV. The atoms then move, by 11.9 amu^½ Å in mass-weighted distance, and give 3.06 eV to phonons, so the emission peaks at 0.79 eV. Of that relaxation, 0.73 eV is the correction for the cell's size, mostly for the ions' polarisation beyond it. The motion and its forces are only those within the cell. By the forces that set off that motion, the phonons' mean energy is 38 meV, and so the Huang–Rhys factor is 81. That makes the band 0.80 eV wide at half its height in the cold, and 1.01 eV at 300 K. The two states' parabolas cross 0.05 eV up, which is the classical barrier to capture without light. Any error in HSE06's gap passes into these energies. This capture is at the level (+2/+1), 2.22 eV above the valence-band top and 3.85 eV below the conduction-band bottom. That isn't among the levels above, since the state at a charge of +1 misses being stable by 0.30 eV where it comes nearest. In that state, with one unpaired electron and 96% of the atoms' spin on three O and one Se, its nearest Se (at first 1.64 Å away) moves by under 0.05 Å on average.", "It didn't settle on every site, so a lower one may have been missed. No run was made at a negative charge, since the search stops where PBEsol shows no level of the defect's own for more electrons, so such a state isn't ruled out.", "Another form of this crystal is 3 meV per atom lower, so this one may be unstable to a distortion that this supercell can't hold."]}, "run_times": {"this_property": ["Our DFT code, r²SCAN single point (14 atoms, 30 k-points): 14 s on 4 vCPUs (Intel Xeon).", "Our DFT code, HSE06 single point with band energies (14 atoms, 18 k-points, bands at 3 k-points): 48 s on 16 vCPUs (Intel Xeon).", "Our DFT code, r²SCAN single point with band energies (14 atoms, 75 k-points, bands at 4 k-points): 23 s on 4 vCPUs (Intel Xeon).", "Our DFT code, r²SCAN DFPT Γ-point phonons, permittivity and Born charges with their ground state (14 atoms, 30 k-points, further k-points of its own for the field's response): 32 s on 16 vCPUs (Intel Xeon).", "pydefect, finite-size charge corrections, 10 runs: 4 to 7 s each on 4 vCPUs, summing to 48 s.", "Its runs, timed or not, include those on the perfect crystal, and any on an element, but not those behind its hull of competing phases."]}}